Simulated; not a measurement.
{"formula": "TlPuCl4", "space_group": "C2/c", "property": "relaxed structure and formation energy", "method": {"name": "r²SCAN+rVV10", "program": "dft", "known_error": "On compounds of Pa to Cm in our tests, with or without rVV10, it missed over 50 measured formation enthalpies by 0.07 to 0.08 eV per atom and 147 volumes by 2.2% on average."}, "notes": ["A learned potential took the relaxation's first steps, and DFT finished it. No distortion of lower symmetry was looked for, except any that an order of spins or orbitals brings, so the crystal may be unstable against one.", "The values with spin–orbit coupling rest on a further run, with no atom moved and the spins started along c. All the others leave it out. With Pa to Cm we haven't tested the coupling's effect on the formation energy against measurement, and it can differ much between functionals and between programs.", "The hull is built from a list of measured and predicted phases of these elements, in the same method. Most of those were relaxed by a learned potential and then loosely by DFT, which in a few left the potential's cell as it was.", "In our tests the cohesive energies of Th to Cm missed by up to 1 eV per atom.", "Without spin–orbit coupling, which lowers free atoms of Tl, Pb, Bi and Po, the cohesive energy is too high.", "The density takes Pu's mass number as 244.", "A label such as Cl1 counts that element's sites, in the structure's order.", "Our list of phases has no other structure of this formula, so none was compared.", "A partly filled 5f shell has several states in r²SCAN, and a calculation can end in one that is up to 0.1 eV per atom above the lowest, with another gap and another ranking of the magnetic orders.", "The moments on plutonium are the spins alone, without the orbital moment, which opposes the spin and is usually as large or larger. The real moments on plutonium, and their order, may be quite different, or they may vanish. With five 5f electrons plutonium's real moment is about 1 μB at most, and with six it is zero, so a larger spin here doesn't mean a larger real moment.", "Plutonium has no stable isotope, so this crystal is radioactive.", "With spin–orbit coupling a gap in r²SCAN+rVV10 is usually too narrow, so it needn't be nearer the real one than the gap without.", "r²SCAN+rVV10 can choose the wrong magnetic order, or give one to a crystal that really has none."], "caution": "Some of these results are doubtful; see the notes after them.", "structure": {"cell": {"a": 16.21, "b": 6.609, "c": 7.153, "beta": 108.29}, "sites": [["Tl", "4e", 0, 0.2794, 0.25], ["Pu", "4c", 0.25, 0.25, 0], ["Cl", "8f", 0.0956, 0.0954, 0.9711], ["Cl", "8f", 0.183, 0.4122, 0.6253]], "relaxed_in": "r²SCAN+rVV10", "before_relaxation": {"source": "a calculated one from the Alexandria database", "space_group": "C2/c", "cell": {"a": 16.705, "b": 6.816, "c": 7.443, "beta": 106.46}, "sites": [["Tl", "4e", 0, 0.2464, 0.25], ["Pu", "4c", 0.25, 0.25, 0], ["Cl", "8f", 0.0982, 0.1032, 0.9648], ["Cl", "8f", 0.1924, 0.4324, 0.6571]]}}, "values": {"formation_energy_eV_per_atom": -2.032, "energy_above_hull_meV_per_atom": 76, "cohesive_energy_eV_per_atom": 3.92, "band_gap_eV": 0.92, "gap_is_direct": true, "least_direct_gap_eV": 0.92, "density_g_per_cm3": 5.39, "volume_Å3_per_atom": 30.32, "magnetic_order": "ferromagnetic", "kind_of_order_is_decided_in_this_method": false, "net_moment_μB_per_formula_unit": 5.0, "formation_energy_with_spin_orbit_eV_per_atom": -1.982, "band_gap_with_spin_orbit_eV": 0.74, "dimensions_of_bonding": 3, "is_polar": false, "nearest_neighbours_Å": {"Pu–Cl": 2.65, "Tl–Cl": 3.08}, "neighbours": {"Tl": "6 Cl (2 at 3.08, 2 at 3.13 and 2 at 3.43 Å) [2 more Cl at 3.93 Å]", "Pu": "6 Cl (2 at 2.65, 2 at 2.75 and 2 at 2.77 Å) [PuCl₆ octahedron, angles 83 to 97°]", "Cl1": "1 Pu at 2.65 Å and 2 Tl at 3.08 and 3.13 Å", "Cl2": "2 Pu at 2.75 and 2.77 Å (124° apart) and 1 Tl at 3.43 Å"}, "lowest_mixture_of_other_formulas": [{"formula": "Tl2PuCl5", "space_group": "Pnma", "share_of_atoms": 0.667, "formation_energy_eV_per_atom": -1.904, "structure_is_from": "Alexandria"}, {"formula": "PuCl3", "space_group": "P6_3/m", "share_of_atoms": 0.333, "formation_energy_eV_per_atom": -2.514, "structure_is_from": "the Materials Project"}], "energy_above_that_mixture_meV_per_atom": 76}, "notes_on_the_results": {"notes": ["Through its 6 Cl, Tl shares edges with 2 Tl, and corners with 8 Pu. Through its 6 Cl, Pu shares corners with 8 Tl and 4 Pu (Pu–Cl–Pu 124°).", "The formation energy is relative to hcp Tl, distorted δ-Pu (not its usual form, antiferromagnetic in r²SCAN+rVV10, unlike the real metal) and Cl₂ molecules.", "The magnetic order is undecided, since the lowest states are too close to rank with confidence.", "The band gap is direct, at the zone-boundary point k = (1, 0, 0). Both edges of the gap belong to the majority spin. The valence bands are as high at Γ, to within 0.01 eV. r²SCAN puts the filled 5f levels of plutonium too high and the empty ones too low, so the real gap may be much wider than r²SCAN's, as it was by 1.5 to 2 eV in our tests of three dioxides. Here k is in the reciprocal axes of the conventional cell.", "Spin–orbit coupling changes the gap by at most a third, and on average narrows the direct gaps by under a third of the least one, so the bands are taken not to be inverted by it."]}, "run_times": {"relaxation_and_ground_state": ["The learned potential PET-OMat, first guess at the structure, which DFT may not use (12 atoms): 9 s on 4 vCPUs (Intel Xeon).", "r²SCAN+rVV10 single point (12 atoms, 30 k-points, spin-polarised): 4.1 min on 4 vCPUs (Intel Xeon).", "r²SCAN+rVV10 single point, 14 runs (spin-polarised): from 44 s (24 atoms, 32 k-points, light settings) to 8.1 min (12 atoms, 128 k-points) on 16 vCPUs (Intel Xeon), summing to 36 min.", "r²SCAN+rVV10 relaxation, 5 runs (spin-polarised): from 2.6 min (24 atoms, 60 k-points, 2 steps) to 15 min (12 atoms, 48 k-points, 16 steps) on 16 vCPUs (Intel Xeon), summing to 35 min.", "r²SCAN+rVV10 single point with band energies, 3 runs (12 atoms, spin-polarised): from 97 s (36 k-points, bands at 17 k-points) to 3.8 min (120 k-points, bands at 135 k-points) on 16 vCPUs (Intel Xeon), summing to 9.0 min.", "r²SCAN+rVV10+SOC single point with band energies, 2 runs (12 atoms, 36 k-points): 7.7 min (bands at 17 k-points) and 10 min (with a search for the band edges over many further k-points) on 16 vCPUs (Intel Xeon).", "Together these used 26 vCPU-hours."]}}